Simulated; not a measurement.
{"material": "amorphous B₀.₉Al₀.₁N₁ on GaN", "family": "amorphous insulators on GaN and silicon carbide", "design": {"channel": "GaN", "host": "B", "guest": "Al", "share": 0.1, "nitrogen": 1}, "what": "one periodic stack of amorphous B₀.₉Al₀.₁N₁ and GaN(0001), with two interfaces", "formula": "Al8Ga120B75H18N209", "method": "Quenched from the melt with the learned potential PET-MAD, and partly relaxed in r²SCAN with the channel's inner planes held. The barriers use this stack's line-up, HSE06 edges for the channel, and dielectric-dependent PBE0 edges for the vibrating glass. The channel is two mirrored halves, whose backs are capped with hydrogen and face each other across a gap.", "check_against_measurements": {"summary": "Barriers for holes were compared with 18 photoemission values from three groups, mostly of simple oxides on GaN. A change of insulator within one group's values was 0.63 eV off, against 1.03 eV for predicting no change, but among the metal oxides alone it was hardly better than predicting no change. Barriers for electrons failed the same check (1.6 eV off, no better than no change), and oxynitrides, the interface's own dipole and the other properties are unchecked.", "properties": {"barrier for holes": {"bar": "missed, with an error in a change of 0.63 eV, where 0.5 was allowed and predicting no change gives 1.03", "least_change_taken_as_resolved": "0.65 eV"}}, "failed": {"barrier for electrons": "an error in a change of 1.63 eV, against a bar of 0.50 and 1.60 for predicting no change"}}, "known_limit": "Against 12 measured cases on GaN and SiC, ten of this method's conduction edges were within about 0.8 eV, as often high as low. MgO's was about 3 eV too low, and that of an oxide of Al and Ti 1.5 eV too high. So a change in the barrier for electrons between insulators was no better than predicting none.", "caveats": ["By our own rule, a cell is partly crystallised if its cations' strongest Bragg peak is over half a perfect crystal's. Glassy ones have 0.15 to 0.4 of it, and some lie between.", "The hybrid's gaps of these glasses can miss those of real films by about 2 eV either way. Silica's is 9.9 eV against a measured 8.9 (Afanas'ev and Stesmans, 2000), and MgO's barriers on GaN are 2.3 eV for holes and 0.1 for electrons, against a measured 1.2 and 2.8 (Supardan and colleagues, 2019)."], "quench_ps": 13.8, "partly_crystallised": false, "strongest_bragg_peak_of_the_cations": 0.176, "barriers_ev": {"electrons": 2.262, "holes": -0.504}, "r2scan_gap_at_one_k_point_ev": 0.718, "largest_force_left_ev_angstrom": 0.067, "structure_from_learned_potential": {"lattice_angstrom": [[9.567, 5.524, 0.0], [-9.567, 5.524, 0.0], [0.0, 0.0, 48.707]], "sites_fractional": [["Ga", 0.9952, 0.5116, 0.5773], ["Ga", 0.157, 0.82, 0.5805], ["Ga", 0.992, 0.0058, 0.5765], ["Ga", 0.1591, 0.3362, 0.5732], ["Ga", 0.3383, 0.659, 0.5773], ["Ga", 0.318, 0.1602, 0.5734], ["Ga", 0.4945, 0.4901, 0.574], ["Ga", 0.6592, 0.8344, 0.5714], ["Ga", 0.4903, 0.0153, 0.5754], ["Ga", 0.6504, 0.3157, 0.576], ["Ga", 0.8185, 0.6531, 0.5782], ["Ga", 0.8123, 0.1607, 0.5771], ["N", 0.1734, 0.6658, 0.5638], ["N", 0.3184, 0.9942, 0.5618], ["N", 0.1548, 0.1676, 0.5611], ["N", 0.33, 0.4948, 0.5612], ["N", 0.4931, 0.8389, 0.5654], ["N", 0.4903, 0.3247, 0.5615], ["N", 0.6581, 0.6652, 0.5636], ["N", 0.8262, 0.9996, 0.5629], ["N", 0.6588, 0.1623, 0.5593], ["N", 0.8197, 0.4898, 0.5626], ["N", 0.9904, 0.8309, 0.5667], ["N", 0.9883, 0.3338, 0.5659], ["Ga", 0.168, 0.6675, 0.5235], ["Ga", 0.3314, 0.9989, 0.5224], ["Ga", 0.1655, 0.1667, 0.5216], ["Ga", 0.3331, 0.4998, 0.5216], ["Ga", 0.4975, 0.8343, 0.5228], ["Ga", 0.4997, 0.3317, 0.5219], ["Ga", 0.6667, 0.6658, 0.5223], ["Ga", 0.834, 0.0014, 0.5222], ["Ga", 0.6661, 0.1667, 0.5211], ["Ga", 0.8314, 0.498, 0.523], ["Ga", 0.9998, 0.8331, 0.5244], ["Ga", 0.9973, 0.3338, 0.5235], ["N", 0.0, 0.5, 0.5096], ["N", 0.1667, 0.8333, 0.5096], ["N", 0.0, 0.0, 0.5096], ["N", 0.1667, 0.3333, 0.5096], ["N", 0.3333, 0.6667, 0.5096], ["N", 0.3333, 0.1667, 0.5096], ["N", 0.5, 0.5, 0.5096], ["N", 0.6667, 0.8333, 0.5096], ["N", 0.5, 0.0, 0.5096], ["N", 0.6667, 0.3333, 0.5096], ["N", 0.8333, 0.6667, 0.5096], ["N", 0.8333, 0.1667, 0.5096], ["Ga", 0.0, 0.5, 0.4694], ["Ga", 0.1667, 0.8333, 0.4694], ["Ga", 0.0, 0.0, 0.4694], ["Ga", 0.1667, 0.3333, 0.4694], ["Ga", 0.3333, 0.6667, 0.4694], ["Ga", 0.3333, 0.1667, 0.4694], ["Ga", 0.5, 0.5, 0.4694], ["Ga", 0.6667, 0.8333, 0.4694], ["Ga", 0.5, 0.0, 0.4694], ["Ga", 0.6667, 0.3333, 0.4694], ["Ga", 0.8333, 0.6667, 0.4694], ["Ga", 0.8333, 0.1667, 0.4694], ["N", 0.1667, 0.6667, 0.4563], ["N", 0.3333, 1.0, 0.4563], ["N", 0.1667, 0.1667, 0.4563], ["N", 0.3333, 0.5, 0.4563], ["N", 0.5, 0.8333, 0.4563], ["N", 0.5, 0.3333, 0.4563], ["N", 0.6667, 0.6667, 0.4563], ["N", 0.8333, 1.0, 0.4563], ["N", 0.6667, 0.1667, 0.4563], ["N", 0.8333, 0.5, 0.4563], ["N", 0.0, 0.8333, 0.4563], ["N", 1.0, 0.3333, 0.4563], ["Ga", 0.1667, 0.6667, 0.4161], ["Ga", 0.3333, 1.0, 0.4161], ["Ga", 0.1667, 0.1667, 0.4161], ["Ga", 0.3333, 0.5, 0.4161], ["Ga", 0.5, 0.8333, 0.4161], ["Ga", 0.5, 0.3333, 0.4161], ["Ga", 0.6667, 0.6667, 0.4161], ["Ga", 0.8333, 1.0, 0.4161], ["Ga", 0.6667, 0.1667, 0.4161], ["Ga", 0.8333, 0.5, 0.4161], ["Ga", 0.0, 0.8333, 0.4161], ["Ga", 1.0, 0.3333, 0.4161], ["N", 0.0, 0.5, 0.4029], ["N", 0.1667, 0.8333, 0.4029], ["N", 0.0, 0.0, 0.4029], ["N", 0.1667, 0.3333, 0.4029], ["N", 0.3333, 0.6667, 0.4029], ["N", 0.3333, 0.1667, 0.4029], ["N", 0.5, 0.5, 0.4029], ["N", 0.6667, 0.8333, 0.4029], ["N", 0.5, 0.0, 0.4029], ["N", 0.6667, 0.3333, 0.4029], ["N", 0.8333, 0.6667, 0.4029], ["N", 0.8333, 0.1667, 0.4029], ["Ga", 0.0, 0.5, 0.3628], ["Ga", 0.1667, 0.8333, 0.3628], ["Ga", 0.0, 0.0, 0.3628], ["Ga", 0.1667, 0.3333, 0.3628], ["Ga", 0.3333, 0.6667, 0.3628], ["Ga", 0.3333, 0.1667, 0.3628], ["Ga", 0.5, 0.5, 0.3628], ["Ga", 0.6667, 0.8333, 0.3628], ["Ga", 0.5, 0.0, 0.3628], ["Ga", 0.6667, 0.3333, 0.3628], ["Ga", 0.8333, 0.6667, 0.3628], ["Ga", 0.8333, 0.1667, 0.3628], ["N", 0.1667, 0.6667, 0.3496], ["N", 0.3333, 1.0, 0.3496], ["N", 0.1667, 0.1667, 0.3496], ["N", 0.3333, 0.5, 0.3496], ["N", 0.5, 0.8333, 0.3496], ["N", 0.5, 0.3333, 0.3496], ["N", 0.6667, 0.6667, 0.3496], ["N", 0.8333, 1.0, 0.3496], ["N", 0.6667, 0.1667, 0.3496], ["N", 0.8333, 0.5, 0.3496], ["N", 0.0, 0.8333, 0.3496], ["N", 1.0, 0.3333, 0.3496], ["H", 0.3333, 1.0, 0.3287], ["H", 0.1667, 0.1667, 0.3287], ["H", 0.3333, 0.5, 0.3287], ["H", 0.5, 0.8333, 0.3287], ["H", 0.6667, 0.6667, 0.3287], ["H", 0.6667, 0.1667, 0.3287], ["H", 0.8333, 0.5, 0.3287], ["H", 0.0, 0.8333, 0.3287], ["H", 1.0, 0.3333, 0.3287], ["Ga", 0.015, 0.5012, 0.9977], ["Ga", 0.1712, 0.826, 0.9986], ["Ga", 0.0037, 0.0013, 0.0073], ["Ga", 0.1738, 0.3369, 0.0009], ["Ga", 0.3398, 0.6655, 0.0003], ["Ga", 0.3335, 0.1689, 0.9982], ["Ga", 0.5167, 0.4908, 0.9986], ["Ga", 0.6635, 0.8265, 0.9987], ["Ga", 0.5017, 0.0006, 0.0004], ["Ga", 0.6677, 0.3461, 0.0014], ["Ga", 0.8465, 0.673, 0.0009], ["Ga", 0.8392, 0.1709, 0.9994], ["N", 0.1736, 0.6648, 0.0148], ["N", 0.3335, 0.9998, 0.011], ["N", 0.1696, 0.1675, 0.0143], ["N", 0.3485, 0.5008, 0.0114], ["N", 0.5062, 0.8359, 0.0141], ["N", 0.4949, 0.3234, 0.0156], ["N", 0.6732, 0.6666, 0.0123], ["N", 0.8322, 0.997, 0.0118], ["N", 0.6702, 0.1737, 0.0117], ["N", 0.8457, 0.5025, 0.0126], ["N", 0.0104, 0.8379, 0.014], ["N", 0.0031, 0.3319, 0.0134], ["Ga", 0.1671, 0.666, 0.0536], ["Ga", 0.333, 0.0001, 0.0524], ["Ga", 0.1693, 0.1687, 0.0544], ["Ga", 0.3361, 0.501, 0.0527], ["Ga", 0.5002, 0.8333, 0.0536], ["Ga", 0.4988, 0.3321, 0.0544], ["Ga", 0.6668, 0.6664, 0.0529], ["Ga", 0.831, 0.9994, 0.0537], ["Ga", 0.6668, 0.1679, 0.0528], ["Ga", 0.836, 0.4998, 0.053], ["Ga", 0.0016, 0.8321, 0.0544], ["Ga", 0.0002, 0.3341, 0.0532], ["N", 0.0, 0.5, 0.0665], ["N", 0.1667, 0.8333, 0.0665], ["N", 0.0, 0.0, 0.0665], ["N", 0.1667, 0.3333, 0.0665], ["N", 0.3333, 0.6667, 0.0665], ["N", 0.3333, 0.1667, 0.0665], ["N", 0.5, 0.5, 0.0665], ["N", 0.6667, 0.8333, 0.0665], ["N", 0.5, 0.0, 0.0665], ["N", 0.6667, 0.3333, 0.0665], ["N", 0.8333, 0.6667, 0.0665], ["N", 0.8333, 0.1667, 0.0665], ["Ga", 0.0, 0.5, 0.1066], ["Ga", 0.1667, 0.8333, 0.1066], ["Ga", 0.0, 0.0, 0.1066], ["Ga", 0.1667, 0.3333, 0.1066], ["Ga", 0.3333, 0.6667, 0.1066], ["Ga", 0.3333, 0.1667, 0.1066], ["Ga", 0.5, 0.5, 0.1066], ["Ga", 0.6667, 0.8333, 0.1066], ["Ga", 0.5, 0.0, 0.1066], ["Ga", 0.6667, 0.3333, 0.1066], ["Ga", 0.8333, 0.6667, 0.1066], ["Ga", 0.8333, 0.1667, 0.1066], ["N", 0.1667, 0.6667, 0.1198], ["N", 0.3333, 1.0, 0.1198], ["N", 0.1667, 0.1667, 0.1198], ["N", 0.3333, 0.5, 0.1198], ["N", 0.5, 0.8333, 0.1198], ["N", 0.5, 0.3333, 0.1198], ["N", 0.6667, 0.6667, 0.1198], ["N", 0.8333, 1.0, 0.1198], ["N", 0.6667, 0.1667, 0.1198], ["N", 0.8333, 0.5, 0.1198], ["N", 0.0, 0.8333, 0.1198], ["N", 1.0, 0.3333, 0.1198], ["Ga", 0.1667, 0.6667, 0.16], ["Ga", 0.3333, 1.0, 0.16], ["Ga", 0.1667, 0.1667, 0.16], ["Ga", 0.3333, 0.5, 0.16], ["Ga", 0.5, 0.8333, 0.16], ["Ga", 0.5, 0.3333, 0.16], ["Ga", 0.6667, 0.6667, 0.16], ["Ga", 0.8333, 1.0, 0.16], ["Ga", 0.6667, 0.1667, 0.16], ["Ga", 0.8333, 0.5, 0.16], ["Ga", 0.0, 0.8333, 0.16], ["Ga", 1.0, 0.3333, 0.16], ["N", 0.0, 0.5, 0.1731], ["N", 0.1667, 0.8333, 0.1731], ["N", 0.0, 0.0, 0.1731], ["N", 0.1667, 0.3333, 0.1731], ["N", 0.3333, 0.6667, 0.1731], ["N", 0.3333, 0.1667, 0.1731], ["N", 0.5, 0.5, 0.1731], ["N", 0.6667, 0.8333, 0.1731], ["N", 0.5, 0.0, 0.1731], ["N", 0.6667, 0.3333, 0.1731], ["N", 0.8333, 0.6667, 0.1731], ["N", 0.8333, 0.1667, 0.1731], ["Ga", 0.0, 0.5, 0.2133], ["Ga", 0.1667, 0.8333, 0.2133], ["Ga", 0.0, 0.0, 0.2133], ["Ga", 0.1667, 0.3333, 0.2133], ["Ga", 0.3333, 0.6667, 0.2133], ["Ga", 0.3333, 0.1667, 0.2133], ["Ga", 0.5, 0.5, 0.2133], ["Ga", 0.6667, 0.8333, 0.2133], ["Ga", 0.5, 0.0, 0.2133], ["Ga", 0.6667, 0.3333, 0.2133], ["Ga", 0.8333, 0.6667, 0.2133], ["Ga", 0.8333, 0.1667, 0.2133], ["N", 0.1667, 0.6667, 0.2264], ["N", 0.3333, 1.0, 0.2264], ["N", 0.1667, 0.1667, 0.2264], ["N", 0.3333, 0.5, 0.2264], ["N", 0.5, 0.8333, 0.2264], ["N", 0.5, 0.3333, 0.2264], ["N", 0.6667, 0.6667, 0.2264], ["N", 0.8333, 1.0, 0.2264], ["N", 0.6667, 0.1667, 0.2264], ["N", 0.8333, 0.5, 0.2264], ["N", 0.0, 0.8333, 0.2264], ["N", 1.0, 0.3333, 0.2264], ["H", 0.3333, 1.0, 0.2474], ["H", 0.1667, 0.1667, 0.2474], ["H", 0.3333, 0.5, 0.2474], ["H", 0.5, 0.8333, 0.2474], ["H", 0.6667, 0.6667, 0.2474], ["H", 0.6667, 0.1667, 0.2474], ["H", 0.8333, 0.5, 0.2474], ["H", 0.0, 0.8333, 0.2474], ["H", 1.0, 0.3333, 0.2474], ["Al", 0.8649, 0.1189, 0.6363], ["N", 0.8112, 0.1399, 0.9596], ["N", 0.064, 0.4985, 0.8813], ["B", 0.8491, 0.166, 0.7949], ["N", 0.3496, 0.7525, 0.7769], ["B", 0.3643, 0.1647, 0.9365], ["B", 0.0997, 0.3898, 0.9497], ["Al", 0.9337, 0.1268, 0.9333], ["B", 0.3939, 0.2963, 0.7461], ["N", 0.5486, 0.0391, 0.6509], ["B", 0.8966, 0.3323, 0.8285], ["N", 0.2271, 0.5778, 0.7371], ["B", 0.6994, 0.3976, 0.725], ["N", 0.9552, 0.2735, 0.8488], ["B", 0.5332, 0.48, 0.7844], ["B", 0.8222, 0.6493, 0.8688], ["Al", 0.4049, 0.8173, 0.8136], ["B", 0.6869, 0.5904, 0.7504], ["N", 0.6044, 0.8022, 0.9588], ["N", 0.5952, 0.6064, 0.6807], ["N", 0.0053, 0.0953, 0.6155], ["N", 0.5749, 0.4483, 0.8095], ["B", 0.3082, 0.6459, 0.6311], ["N", 0.9603, 0.1479, 0.7232], ["B", 0.651, 0.7271, 0.7932], ["B", 0.9728, 0.9402, 0.8566], ["Al", 0.4402, 0.2412, 0.6297], ["N", 0.4009, 0.3602, 0.7711], ["N", 0.3296, 0.069, 0.8391], ["B", 0.2149, 0.9533, 0.8546], ["N", 0.3688, 0.7927, 0.6392], ["B", 0.8722, 0.0045, 0.7197], ["B", 0.1713, 0.6128, 0.8116], ["B", 0.9585, 0.3953, 0.8627], ["B", 0.1451, 0.4273, 0.7338], ["N", 0.9133, 0.5121, 0.6481], ["N", 0.6981, 0.4662, 0.7511], ["N", 0.128, 0.1127, 0.6952], ["Al", 0.2191, 0.7036, 0.8731], ["N", 0.2512, 0.1433, 0.6134], ["B", 0.1906, 0.666, 0.9587], ["N", 0.7487, 0.4568, 0.9332], ["N", 0.8656, 0.6115, 0.8935], ["B", 0.6015, 0.7604, 0.8422], ["N", 0.1811, 0.3617, 0.7113], ["N", 0.7705, 0.0717, 0.6709], ["N", 0.5896, 0.4105, 0.6529], ["N", 0.3415, 0.7195, 0.9623], ["N", 0.5509, 0.1901, 0.6081], ["B", 0.0612, 0.6054, 0.6376], ["N", 0.0772, 0.0832, 0.9374], ["B", 0.7586, 0.9571, 0.7641], ["N", 0.615, 0.6174, 0.7725], ["B", 0.3661, 0.9029, 0.7144], ["B", 0.0911, 0.2074, 0.7085], ["B", 0.29, 0.6538, 0.711], ["B", 0.3567, 0.4654, 0.6172], ["B", 0.1192, 0.9865, 0.9261], ["N", 0.3912, 0.609, 0.6142], ["N", 0.5318, 0.984, 0.9602], ["B", 0.1905, 0.9957, 0.6221], ["B", 0.102, 0.4013, 0.6323], ["N", 0.1383, 0.7524, 0.6542], ["B", 0.6871, 0.9382, 0.8132], ["N", 0.7303, 0.6639, 0.7247], ["B", 0.1543, 0.1976, 0.6174], ["N", 0.2008, 0.3501, 0.6184], ["N", 0.899, 0.016, 0.8591], ["B", 0.2396, 0.6294, 0.7652], ["N", 0.9002, 0.8074, 0.8742], ["B", 0.6794, 0.5801, 0.6999], ["N", 0.641, 0.6872, 0.8223], ["B", 0.515, 0.6856, 0.6812], ["B", 0.0092, 0.7537, 0.9492], ["N", 0.8219, 0.9175, 0.6453], ["Al", 0.4929, 0.1257, 0.727], ["N", 0.0069, 0.6297, 0.6087], ["B", 0.6126, 0.1163, 0.6217], ["N", 0.3669, 0.3842, 0.678], ["B", 0.6156, 0.4874, 0.6263], ["B", 0.3072, 0.4503, 0.6947], ["N", 0.7851, 0.9474, 0.9188], ["N", 0.7254, 0.546, 0.8504], ["N", 0.0215, 0.8335, 0.9232], ["N", 0.8703, 0.6822, 0.9622], ["B", 0.5539, 0.2458, 0.8993], ["N", 0.9139, 0.3154, 0.799], ["B", 0.6804, 0.3809, 0.6717], ["B", 0.5347, 0.1173, 0.7915], ["N", 0.6048, 0.7464, 0.8721], ["N", 0.8002, 0.0777, 0.8188], ["B", 0.7636, 0.5493, 0.9552], ["N", 0.6942, 0.4511, 0.6983], ["B", 0.3202, 0.0115, 0.8942], ["B", 0.5087, 0.4642, 0.6701], ["N", 0.3708, 0.6047, 0.6942], ["N", 0.3607, 0.7052, 0.8906], ["N", 0.7494, 0.5622, 0.6141], ["B", 0.1813, 0.1993, 0.9534], ["B", 0.4969, 0.8788, 0.6533], ["N", 0.0885, 0.8617, 0.687], ["B", 0.6512, 0.5642, 0.8292], ["N", 0.392, 0.2259, 0.7249], ["B", 0.4795, 0.8294, 0.9585], ["B", 0.6101, 0.3673, 0.9435], ["B", 0.6879, 0.1324, 0.6666], ["B", 0.1649, 0.783, 0.6859], ["N", 0.4423, 0.0164, 0.6964], ["N", 0.573, 0.8214, 0.6679], ["N", 0.5098, 0.252, 0.9279], ["B", 0.2154, 0.0865, 0.8282], ["N", 0.738, 0.285, 0.6658], ["N", 0.223, 0.1823, 0.8081], ["N", 0.3116, 0.2026, 0.9605], ["N", 0.0568, 0.9228, 0.6369], ["B", 0.6578, 0.3268, 0.7617], ["N", 0.5662, 0.8596, 0.8307], ["B", 0.0543, 0.4166, 0.9026], ["N", 0.6674, 0.2621, 0.7364], ["B", 0.7896, 0.8098, 0.7231], ["Al", 0.3142, 0.2019, 0.6884], ["N", 0.0323, 0.3251, 0.9224], ["N", 0.0337, 0.3479, 0.7537], ["B", 0.9547, 0.9688, 0.6348], ["N", 0.4625, 0.9829, 0.7929], ["B", 0.448, 0.0632, 0.669], ["N", 0.2329, 0.8832, 0.8774], ["B", 0.3058, 0.27, 0.7909], ["B", 0.7736, 0.4751, 0.9047], ["B", 0.8743, 0.564, 0.624], ["N", 0.4719, 0.4345, 0.6139], ["N", 0.1621, 0.5503, 0.6352], ["N", 0.4015, 0.9495, 0.7425], ["B", 0.8894, 0.1242, 0.844], ["N", 0.1311, 0.7597, 0.9613], ["N", 0.3851, 0.1397, 0.6617], ["B", 0.6972, 0.8692, 0.9386], ["B", 0.6725, 0.0667, 0.9579], ["B", 0.945, 0.7598, 0.9001], ["B", 0.4805, 0.7264, 0.883], ["N", 0.6818, 0.3605, 0.8873], ["B", 0.0216, 0.4027, 0.7801], ["B", 0.0728, 0.8415, 0.658], ["N", 0.4552, 0.1275, 0.8828], ["N", 0.2586, 0.7653, 0.7034], ["B", 0.9375, 0.2027, 0.7479], ["N", 0.9638, 0.3131, 0.6416], ["N", 0.2689, 0.0462, 0.9192], ["N", 0.7594, 0.9077, 0.7373], ["N", 0.9014, 0.908, 0.7052], ["B", 0.0428, 0.9619, 0.697], ["N", 0.5985, 0.2582, 0.7881], ["N", 0.7256, 0.101, 0.612], ["N", 0.8532, 0.4062, 0.8461], ["N", 0.5808, 0.2741, 0.8406], ["B", 0.7086, 0.3926, 0.8565], ["Al", 0.7789, 0.8815, 0.884], ["B", 0.4612, 0.1572, 0.8534], ["N", 0.0965, 0.5123, 0.961], ["B", 0.8763, 0.3683, 0.6527], ["B", 0.2629, 0.8321, 0.6357], ["N", 0.2334, 0.6945, 0.8328], ["N", 0.6265, 0.4469, 0.9696], ["N", 0.2618, 0.9203, 0.6149], ["N", 0.6933, 0.8703, 0.7877], ["B", 0.58, 0.3226, 0.8137], ["N", 0.0998, 0.9706, 0.8429], ["B", 0.7258, 0.9283, 0.663], ["N", 0.837, 0.1093, 0.7679], ["N", 0.1487, 0.3063, 0.963], ["N", 0.1325, 0.5433, 0.7866], ["B", 0.4009, 0.8918, 0.7679]]}, "structure_after_r2scan": {"lattice_angstrom": [[9.567, 5.524, 0.0], [-9.567, 5.524, 0.0], [0.0, 0.0, 48.707]], "sites_fractional": [["Ga", 0.0005, 0.5142, 0.5777], ["Ga", 0.1579, 0.8178, 0.5818], ["Ga", 0.9966, 0.0092, 0.5771], ["Ga", 0.1635, 0.3381, 0.5739], ["Ga", 0.3437, 0.6603, 0.5775], ["Ga", 0.3223, 0.1621, 0.5737], ["Ga", 0.4999, 0.4919, 0.5744], ["Ga", 0.6624, 0.8366, 0.5727], ["Ga", 0.4906, 0.0149, 0.5762], ["Ga", 0.6556, 0.3171, 0.5762], ["Ga", 0.8228, 0.6558, 0.5786], ["Ga", 0.8162, 0.1621, 0.5773], ["N", 0.1784, 0.6671, 0.5637], ["N", 0.3209, 0.9964, 0.5618], ["N", 0.1593, 0.1701, 0.5612], ["N", 0.3347, 0.4957, 0.5613], ["N", 0.4964, 0.8401, 0.5652], ["N", 0.4951, 0.3265, 0.5616], ["N", 0.6621, 0.6674, 0.5637], ["N", 0.8299, 0.0008, 0.563], ["N", 0.6609, 0.1618, 0.5595], ["N", 0.8249, 0.4923, 0.5629], ["N", 0.9938, 0.8332, 0.5669], ["N", 0.9928, 0.336, 0.5658], ["Ga", 0.1688, 0.668, 0.5237], ["Ga", 0.3317, 0.9991, 0.5227], ["Ga", 0.166, 0.167, 0.5218], ["Ga", 0.3334, 0.4997, 0.5219], ["Ga", 0.4981, 0.8349, 0.5232], ["Ga", 0.5, 0.3318, 0.5222], ["Ga", 0.6672, 0.6663, 0.5227], ["Ga", 0.8342, 0.0013, 0.5226], ["Ga", 0.666, 0.1664, 0.5214], ["Ga", 0.8319, 0.4981, 0.5232], ["Ga", 0.0004, 0.8335, 0.5248], ["Ga", 0.998, 0.3343, 0.5238], ["N", 0.0, 0.5, 0.5096], ["N", 0.1667, 0.8333, 0.5096], ["N", 0.0, 0.0, 0.5096], ["N", 0.1667, 0.3333, 0.5096], ["N", 0.3333, 0.6667, 0.5096], ["N", 0.3333, 0.1667, 0.5096], ["N", 0.5, 0.5, 0.5096], ["N", 0.6667, 0.8333, 0.5096], ["N", 0.5, 0.0, 0.5096], ["N", 0.6667, 0.3333, 0.5096], ["N", 0.8333, 0.6667, 0.5096], ["N", 0.8333, 0.1667, 0.5096], ["Ga", 0.0, 0.5, 0.4694], ["Ga", 0.1667, 0.8333, 0.4694], ["Ga", 0.0, 0.0, 0.4694], ["Ga", 0.1667, 0.3333, 0.4694], ["Ga", 0.3333, 0.6667, 0.4694], ["Ga", 0.3333, 0.1667, 0.4694], ["Ga", 0.5, 0.5, 0.4694], ["Ga", 0.6667, 0.8333, 0.4694], ["Ga", 0.5, 0.0, 0.4694], ["Ga", 0.6667, 0.3333, 0.4694], ["Ga", 0.8333, 0.6667, 0.4694], ["Ga", 0.8333, 0.1667, 0.4694], ["N", 0.1667, 0.6667, 0.4563], ["N", 0.3333, 1.0, 0.4563], ["N", 0.1667, 0.1667, 0.4563], ["N", 0.3333, 0.5, 0.4563], ["N", 0.5, 0.8333, 0.4563], ["N", 0.5, 0.3333, 0.4563], ["N", 0.6667, 0.6667, 0.4563], ["N", 0.8333, 1.0, 0.4563], ["N", 0.6667, 0.1667, 0.4563], ["N", 0.8333, 0.5, 0.4563], ["N", 0.0, 0.8333, 0.4563], ["N", 1.0, 0.3333, 0.4563], ["Ga", 0.1667, 0.6667, 0.4161], ["Ga", 0.3333, 1.0, 0.4161], ["Ga", 0.1667, 0.1667, 0.4161], ["Ga", 0.3333, 0.5, 0.4161], ["Ga", 0.5, 0.8333, 0.4161], ["Ga", 0.5, 0.3333, 0.4161], ["Ga", 0.6667, 0.6667, 0.4161], ["Ga", 0.8333, 1.0, 0.4161], ["Ga", 0.6667, 0.1667, 0.4161], ["Ga", 0.8333, 0.5, 0.4161], ["Ga", 0.0, 0.8333, 0.4161], ["Ga", 1.0, 0.3333, 0.4161], ["N", 0.0, 0.5, 0.4029], ["N", 0.1667, 0.8333, 0.4029], ["N", 0.0, 0.0, 0.4029], ["N", 0.1667, 0.3333, 0.4029], ["N", 0.3333, 0.6667, 0.4029], ["N", 0.3333, 0.1667, 0.4029], ["N", 0.5, 0.5, 0.4029], ["N", 0.6667, 0.8333, 0.4029], ["N", 0.5, 0.0, 0.4029], ["N", 0.6667, 0.3333, 0.4029], ["N", 0.8333, 0.6667, 0.4029], ["N", 0.8333, 0.1667, 0.4029], ["Ga", 0.0, 0.5, 0.3628], ["Ga", 0.1667, 0.8333, 0.3628], ["Ga", 0.0, 0.0, 0.3628], ["Ga", 0.1667, 0.3333, 0.3628], ["Ga", 0.3333, 0.6667, 0.3628], ["Ga", 0.3333, 0.1667, 0.3628], ["Ga", 0.5, 0.5, 0.3628], ["Ga", 0.6667, 0.8333, 0.3628], ["Ga", 0.5, 0.0, 0.3628], ["Ga", 0.6667, 0.3333, 0.3628], ["Ga", 0.8333, 0.6667, 0.3628], ["Ga", 0.8333, 0.1667, 0.3628], ["N", 0.1667, 0.6667, 0.3496], ["N", 0.3333, 1.0, 0.3496], ["N", 0.1667, 0.1667, 0.3496], ["N", 0.3333, 0.5, 0.3496], ["N", 0.5, 0.8333, 0.3496], ["N", 0.5, 0.3333, 0.3496], ["N", 0.6667, 0.6667, 0.3496], ["N", 0.8333, 1.0, 0.3496], ["N", 0.6667, 0.1667, 0.3496], ["N", 0.8333, 0.5, 0.3496], ["N", 0.0, 0.8333, 0.3496], ["N", 1.0, 0.3333, 0.3496], ["H", 0.3333, 1.0, 0.3287], ["H", 0.1667, 0.1667, 0.3287], ["H", 0.3333, 0.5, 0.3287], ["H", 0.5, 0.8333, 0.3287], ["H", 0.6667, 0.6667, 0.3287], ["H", 0.6667, 0.1667, 0.3287], ["H", 0.8333, 0.5, 0.3287], ["H", 0.0, 0.8333, 0.3287], ["H", 1.0, 0.3333, 0.3287], ["Ga", 0.0141, 0.5023, 0.9974], ["Ga", 0.1695, 0.8275, 0.9981], ["Ga", 0.0029, 0.0029, 0.0056], ["Ga", 0.1726, 0.3384, 0.0007], ["Ga", 0.3385, 0.6674, 1.0], ["Ga", 0.3318, 0.1708, 0.998], ["Ga", 0.5152, 0.4907, 0.9982], ["Ga", 0.6613, 0.8265, 0.9984], ["Ga", 0.5011, 0.0027, 0.0002], ["Ga", 0.6663, 0.3468, 0.0013], ["Ga", 0.8452, 0.6727, 0.0006], ["Ga", 0.8375, 0.1719, 0.9991], ["N", 0.1725, 0.6665, 0.0146], ["N", 0.3326, 0.001, 0.011], ["N", 0.1679, 0.1687, 0.0143], ["N", 0.3475, 0.5026, 0.0115], ["N", 0.5052, 0.8374, 0.0141], ["N", 0.4938, 0.3244, 0.0158], ["N", 0.6723, 0.6669, 0.0122], ["N", 0.8309, 0.9976, 0.0117], ["N", 0.6693, 0.1747, 0.0119], ["N", 0.8447, 0.5032, 0.0128], ["N", 0.0091, 0.8393, 0.0136], ["N", 0.0019, 0.3331, 0.0134], ["Ga", 0.167, 0.6662, 0.0534], ["Ga", 0.3328, 0.0002, 0.0521], ["Ga", 0.1687, 0.1684, 0.054], ["Ga", 0.3364, 0.5012, 0.0523], ["Ga", 0.5001, 0.8334, 0.0534], ["Ga", 0.4986, 0.3321, 0.0543], ["Ga", 0.6666, 0.6664, 0.0526], ["Ga", 0.8312, 0.9993, 0.0532], ["Ga", 0.6666, 0.1681, 0.0526], ["Ga", 0.836, 0.5, 0.0528], ["Ga", 0.0017, 0.8329, 0.0538], ["Ga", 1.0, 0.3342, 0.053], ["N", 0.0, 0.5, 0.0665], ["N", 0.1667, 0.8333, 0.0665], ["N", 0.0, 0.0, 0.0665], ["N", 0.1667, 0.3333, 0.0665], ["N", 0.3333, 0.6667, 0.0665], ["N", 0.3333, 0.1667, 0.0665], ["N", 0.5, 0.5, 0.0665], ["N", 0.6667, 0.8333, 0.0665], ["N", 0.5, 0.0, 0.0665], ["N", 0.6667, 0.3333, 0.0665], ["N", 0.8333, 0.6667, 0.0665], ["N", 0.8333, 0.1667, 0.0665], ["Ga", 0.0, 0.5, 0.1066], ["Ga", 0.1667, 0.8333, 0.1066], ["Ga", 0.0, 0.0, 0.1066], ["Ga", 0.1667, 0.3333, 0.1066], ["Ga", 0.3333, 0.6667, 0.1066], ["Ga", 0.3333, 0.1667, 0.1066], ["Ga", 0.5, 0.5, 0.1066], ["Ga", 0.6667, 0.8333, 0.1066], ["Ga", 0.5, 0.0, 0.1066], ["Ga", 0.6667, 0.3333, 0.1066], ["Ga", 0.8333, 0.6667, 0.1066], ["Ga", 0.8333, 0.1667, 0.1066], ["N", 0.1667, 0.6667, 0.1198], ["N", 0.3333, 1.0, 0.1198], ["N", 0.1667, 0.1667, 0.1198], ["N", 0.3333, 0.5, 0.1198], ["N", 0.5, 0.8333, 0.1198], ["N", 0.5, 0.3333, 0.1198], ["N", 0.6667, 0.6667, 0.1198], ["N", 0.8333, 1.0, 0.1198], ["N", 0.6667, 0.1667, 0.1198], ["N", 0.8333, 0.5, 0.1198], ["N", 0.0, 0.8333, 0.1198], ["N", 1.0, 0.3333, 0.1198], ["Ga", 0.1667, 0.6667, 0.16], ["Ga", 0.3333, 1.0, 0.16], ["Ga", 0.1667, 0.1667, 0.16], ["Ga", 0.3333, 0.5, 0.16], ["Ga", 0.5, 0.8333, 0.16], ["Ga", 0.5, 0.3333, 0.16], ["Ga", 0.6667, 0.6667, 0.16], ["Ga", 0.8333, 1.0, 0.16], ["Ga", 0.6667, 0.1667, 0.16], ["Ga", 0.8333, 0.5, 0.16], ["Ga", 0.0, 0.8333, 0.16], ["Ga", 1.0, 0.3333, 0.16], ["N", 0.0, 0.5, 0.1731], ["N", 0.1667, 0.8333, 0.1731], ["N", 0.0, 0.0, 0.1731], ["N", 0.1667, 0.3333, 0.1731], ["N", 0.3333, 0.6667, 0.1731], ["N", 0.3333, 0.1667, 0.1731], ["N", 0.5, 0.5, 0.1731], ["N", 0.6667, 0.8333, 0.1731], ["N", 0.5, 0.0, 0.1731], ["N", 0.6667, 0.3333, 0.1731], ["N", 0.8333, 0.6667, 0.1731], ["N", 0.8333, 0.1667, 0.1731], ["Ga", 0.0, 0.5, 0.2133], ["Ga", 0.1667, 0.8333, 0.2133], ["Ga", 0.0, 0.0, 0.2133], ["Ga", 0.1667, 0.3333, 0.2133], ["Ga", 0.3333, 0.6667, 0.2133], ["Ga", 0.3333, 0.1667, 0.2133], ["Ga", 0.5, 0.5, 0.2133], ["Ga", 0.6667, 0.8333, 0.2133], ["Ga", 0.5, 0.0, 0.2133], ["Ga", 0.6667, 0.3333, 0.2133], ["Ga", 0.8333, 0.6667, 0.2133], ["Ga", 0.8333, 0.1667, 0.2133], ["N", 0.1667, 0.6667, 0.2264], ["N", 0.3333, 1.0, 0.2264], ["N", 0.1667, 0.1667, 0.2264], ["N", 0.3333, 0.5, 0.2264], ["N", 0.5, 0.8333, 0.2264], ["N", 0.5, 0.3333, 0.2264], ["N", 0.6667, 0.6667, 0.2264], ["N", 0.8333, 1.0, 0.2264], ["N", 0.6667, 0.1667, 0.2264], ["N", 0.8333, 0.5, 0.2264], ["N", 0.0, 0.8333, 0.2264], ["N", 1.0, 0.3333, 0.2264], ["H", 0.3333, 1.0, 0.2474], ["H", 0.1667, 0.1667, 0.2474], ["H", 0.3333, 0.5, 0.2474], ["H", 0.5, 0.8333, 0.2474], ["H", 0.6667, 0.6667, 0.2474], ["H", 0.6667, 0.1667, 0.2474], ["H", 0.8333, 0.5, 0.2474], ["H", 0.0, 0.8333, 0.2474], ["H", 1.0, 0.3333, 0.2474], ["Al", 0.8769, 0.1239, 0.6367], ["N", 0.8088, 0.1456, 0.9596], ["N", 0.0539, 0.5048, 0.8814], ["B", 0.8506, 0.1781, 0.7944], ["N", 0.3518, 0.7647, 0.7779], ["B", 0.3581, 0.1668, 0.9361], ["B", 0.0969, 0.3935, 0.9491], ["Al", 0.9292, 0.1319, 0.9323], ["B", 0.4009, 0.3051, 0.7453], ["N", 0.5624, 0.0467, 0.651], ["B", 0.8924, 0.341, 0.8279], ["N", 0.2409, 0.5876, 0.7376], ["B", 0.7133, 0.4119, 0.7259], ["N", 0.9524, 0.2825, 0.8487], ["B", 0.528, 0.4872, 0.7839], ["B", 0.8108, 0.6542, 0.8684], ["Al", 0.4035, 0.8323, 0.8148], ["B", 0.6874, 0.5995, 0.7505], ["N", 0.603, 0.8082, 0.9589], ["N", 0.6072, 0.6141, 0.6801], ["N", 0.0172, 0.0998, 0.6153], ["N", 0.5613, 0.4534, 0.8095], ["B", 0.322, 0.6531, 0.6314], ["N", 0.978, 0.1562, 0.7246], ["B", 0.6461, 0.7344, 0.7928], ["B", 0.9603, 0.9464, 0.8557], ["Al", 0.4531, 0.2483, 0.6304], ["N", 0.3976, 0.3686, 0.7697], ["N", 0.3172, 0.0772, 0.8384], ["B", 0.2019, 0.9613, 0.8536], ["N", 0.3836, 0.7999, 0.6391], ["B", 0.8903, 0.013, 0.7213], ["B", 0.1743, 0.6274, 0.8111], ["B", 0.9491, 0.401, 0.8624], ["B", 0.1605, 0.4362, 0.7349], ["N", 0.9275, 0.5203, 0.6485], ["N", 0.7042, 0.479, 0.7516], ["N", 0.1429, 0.12, 0.6961], ["Al", 0.2099, 0.7132, 0.8728], ["N", 0.2641, 0.1495, 0.6132], ["B", 0.1889, 0.6711, 0.9583], ["N", 0.7437, 0.4575, 0.9324], ["N", 0.8557, 0.6167, 0.893], ["B", 0.5928, 0.7658, 0.8419], ["N", 0.1981, 0.37, 0.7126], ["N", 0.7828, 0.0791, 0.6714], ["N", 0.6019, 0.4163, 0.6534], ["N", 0.3404, 0.7242, 0.9628], ["N", 0.565, 0.1991, 0.6089], ["B", 0.0757, 0.613, 0.638], ["N", 0.0693, 0.0845, 0.938], ["B", 0.7658, 0.9675, 0.7645], ["N", 0.6123, 0.6245, 0.7723], ["B", 0.3854, 0.9144, 0.7149], ["B", 0.1073, 0.2156, 0.7097], ["B", 0.3046, 0.6619, 0.7116], ["B", 0.368, 0.4706, 0.6174], ["B", 0.1124, 0.9891, 0.926], ["N", 0.402, 0.6142, 0.6138], ["N", 0.5295, 0.9892, 0.9604], ["B", 0.2052, 0.0021, 0.6225], ["B", 0.1138, 0.4083, 0.6323], ["N", 0.1543, 0.7609, 0.6547], ["B", 0.6849, 0.9493, 0.8126], ["N", 0.7333, 0.6722, 0.7247], ["B", 0.1659, 0.2024, 0.6171], ["N", 0.2119, 0.3551, 0.6182], ["N", 0.886, 0.0216, 0.8585], ["B", 0.2467, 0.6408, 0.7656], ["N", 0.888, 0.8135, 0.8742], ["B", 0.6914, 0.5897, 0.6998], ["N", 0.6324, 0.6934, 0.8221], ["B", 0.5264, 0.6917, 0.6812], ["B", 0.0046, 0.7556, 0.9485], ["N", 0.8384, 0.9273, 0.6463], ["Al", 0.5136, 0.1377, 0.7274], ["N", 0.0199, 0.6379, 0.6089], ["B", 0.6245, 0.1221, 0.6222], ["N", 0.3787, 0.3912, 0.6778], ["B", 0.6278, 0.4932, 0.6271], ["B", 0.3211, 0.4578, 0.6954], ["N", 0.7789, 0.9538, 0.9183], ["N", 0.7155, 0.551, 0.85], ["N", 0.0126, 0.8362, 0.9232], ["N", 0.8671, 0.6805, 0.9621], ["B", 0.5445, 0.2496, 0.8983], ["N", 0.9175, 0.3277, 0.7987], ["B", 0.6954, 0.3908, 0.6725], ["B", 0.5432, 0.1315, 0.7925], ["N", 0.5902, 0.748, 0.872], ["N", 0.7935, 0.0901, 0.8182], ["B", 0.7607, 0.5483, 0.9546], ["N", 0.7095, 0.4625, 0.6986], ["B", 0.3104, 0.0173, 0.8933], ["B", 0.5207, 0.4716, 0.6703], ["N", 0.3848, 0.6122, 0.6949], ["N", 0.3504, 0.7168, 0.8914], ["N", 0.7618, 0.5693, 0.6147], ["B", 0.1759, 0.2015, 0.9535], ["B", 0.5116, 0.8866, 0.6533], ["N", 0.1037, 0.8689, 0.6879], ["B", 0.6397, 0.5689, 0.8289], ["N", 0.4093, 0.2342, 0.7249], ["B", 0.4779, 0.8354, 0.9582], ["B", 0.6059, 0.3673, 0.9428], ["B", 0.7012, 0.1405, 0.6672], ["B", 0.1823, 0.7929, 0.6866], ["N", 0.4614, 0.028, 0.6966], ["N", 0.5861, 0.8291, 0.668], ["N", 0.5031, 0.2534, 0.9275], ["B", 0.2038, 0.0927, 0.8265], ["N", 0.7527, 0.2939, 0.6665], ["N", 0.2139, 0.1886, 0.8061], ["N", 0.306, 0.2031, 0.9607], ["N", 0.0743, 0.9325, 0.6381], ["B", 0.6668, 0.341, 0.7623], ["N", 0.5666, 0.8715, 0.8309], ["B", 0.0491, 0.4219, 0.902], ["N", 0.6852, 0.2784, 0.7375], ["B", 0.7986, 0.818, 0.7235], ["Al", 0.3286, 0.2093, 0.6889], ["N", 0.0307, 0.3299, 0.9219], ["N", 0.0478, 0.3569, 0.7546], ["B", 0.9695, 0.9748, 0.6355], ["N", 0.4709, 0.9967, 0.7934], ["B", 0.4615, 0.071, 0.6693], ["N", 0.218, 0.8904, 0.8765], ["B", 0.2983, 0.2748, 0.7887], ["B", 0.765, 0.4788, 0.9038], ["B", 0.887, 0.5715, 0.6246], ["N", 0.4839, 0.4403, 0.6143], ["N", 0.1755, 0.5572, 0.6356], ["N", 0.4244, 0.9624, 0.7426], ["B", 0.8819, 0.1343, 0.8434], ["N", 0.129, 0.7645, 0.9608], ["N", 0.3947, 0.1434, 0.6616], ["B", 0.6947, 0.8736, 0.9382], ["B", 0.6703, 0.073, 0.9574], ["B", 0.9342, 0.7648, 0.8998], ["B", 0.4676, 0.7334, 0.8828], ["N", 0.672, 0.3648, 0.8865], ["B", 0.029, 0.4129, 0.7803], ["B", 0.0893, 0.8501, 0.659], ["N", 0.4436, 0.1333, 0.8819], ["N", 0.2773, 0.7765, 0.7038], ["B", 0.9506, 0.2123, 0.7486], ["N", 0.9755, 0.3192, 0.6414], ["N", 0.2608, 0.05, 0.9189], ["N", 0.774, 0.9175, 0.7381], ["N", 0.9159, 0.9153, 0.7062], ["B", 0.0567, 0.9693, 0.6979], ["N", 0.5999, 0.2715, 0.7881], ["N", 0.7356, 0.1035, 0.6124], ["N", 0.8428, 0.4089, 0.8457], ["N", 0.571, 0.2786, 0.8399], ["B", 0.6988, 0.3982, 0.8558], ["Al", 0.766, 0.8862, 0.883], ["B", 0.4501, 0.164, 0.8525], ["N", 0.0951, 0.5168, 0.9609], ["B", 0.8888, 0.3751, 0.653], ["B", 0.2768, 0.8378, 0.6359], ["N", 0.2303, 0.7065, 0.8329], ["N", 0.6246, 0.4445, 0.9698], ["N", 0.2742, 0.9241, 0.6147], ["N", 0.6948, 0.8801, 0.7877], ["B", 0.5716, 0.3313, 0.8133], ["N", 0.0863, 0.9768, 0.8416], ["B", 0.7395, 0.9356, 0.6639], ["N", 0.8436, 0.1201, 0.7678], ["N", 0.1464, 0.311, 0.963], ["N", 0.137, 0.5546, 0.7864], ["B", 0.4137, 0.9043, 0.7685]]}, "definitions": "The barrier for holes is the channel's valence edge less the insulator's, and that for electrons is the insulator's conduction edge less the channel's. By our own rule, the glass's valence edge passes over one filled level for every 20 anions, which in oxides usually puts it 0.2 to 0.7 eV under the highest, and with nitrogen can put it further. Its conduction edge passes over up to as many empty levels that are spread over fewer than ten atoms.", "run_times": ["r²SCAN and HSE06 on the channel's crystal (4 atoms): 11 s on 16 vCPUs (Intel Xeon).", "melt, quench and vibrations of the glass with PET-MAD, 6 runs (154 atoms): 3,188 to 6,088 s each on 4 vCPUs (AMD EPYC).", "r²SCAN relaxation of the glass in the DFT code, 5 runs (154 atoms): 129 to 346 s each on 16 vCPUs (AMD EPYC, Intel Xeon).", "levels of the glass in the DFT code, once with HSE06 and twice with dielectric-dependent PBE0, 5 runs (154 atoms): 174 to 491 s each on 16 vCPUs (AMD EPYC, Intel Xeon).", "r²SCAN relaxation of the glass in the DFT code, with no result: 272 s on 16 vCPUs (AMD EPYC).", "melt and quench of the insulator on the channel with PET-MAD, 10 runs (340 atoms): 1,468 to 4,563 s each on 16 vCPUs (AMD EPYC, Intel Xeon).", "r²SCAN relaxation of the stack in the DFT code, 10 runs (430 atoms): 308 to 1,244 s each on 16 vCPUs (AMD EPYC, Intel Xeon)."]}